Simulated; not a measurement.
{"formula": "ScHf", "space_group": "R-3m", "property": "orbital make-up of the electronic states", "method": {"name": "r²SCAN, with Löwdin's projections of the states", "program": "our DFT code", "known_error": "In our tests on 61 crystals, our DFT code and VASP agreed within 0.05 eV on a centre and 1 point on a share nine times in ten, but another choice of orbitals often changes a share by 10 to 60% of itself, and typically moves a centre by 0.1 eV, or by 0.3 for an early metal's d and 0.7 for a metal's p."}, "notes": ["Our DFT code projects the states on free atoms' orbitals, made orthogonal by Löwdin's method, and our own script averages over energy, so counts and shares are approximate.", "A shell's centre is the mean energy of the middle 80% of its filled states, over all its element's atoms, and its marks are the means around their 10% and 90% points. Its count includes its share of the bonds, so a formally empty shell has one too.", "Energies are from the Fermi level, and states are counted down to −17 eV. A shell may have gaps between its marks, so its centre is a mean and needn't be a level. Weight in a distant band can pull a mark far out, and the centre too.", "Densities of states are of both spins, and are converged to about 5%, except beside narrow peaks and in dips. Those at the Fermi level are averaged over about 0.1 eV, so beside a steep edge they take in its tail.", "The rest of the states lies in shells that aren't named, such as most elements' outer s, or in no orbital, as between the atoms. Most metals' empty p shells aren't projected on, so their neighbours' counts and shares take in part of that weight.", "The d shell of Sc is wide enough to take in part of the neighbours' states, so its weight in the filled states and at the Fermi level can be too high.", "These states are calculated without spin–orbit coupling, which would split Hf 5d.", "The remaining notes are on the crystal's structure and ground state.", "r²SCAN can give a metal moments that are too large, or that the real one lacks, and can choose the wrong order."], "caution": "The crystal's structure or ground state is in some doubt; see the notes after the results.", "structure": {"cell": {"a": 3.217, "c": 31.491}, "sites": [["Sc", "6c", 0, 0, 0.1232], ["Hf", "6c", 0, 0, 0.2941]], "relaxed_in": "r²SCAN", "starting_structure": "a calculated one from the Alexandria database"}, "values": {"filled_shells": {"Sc 3d": {"electrons_per_atom": 1.8, "centre_eV": -1.1, "lower_mark_eV": -2.5, "upper_mark_eV": -0.3}, "Hf 5d": {"electrons_per_atom": 3.1, "centre_eV": -1.51, "lower_mark_eV": -3.1, "upper_mark_eV": -0.4}}, "states_at_the_fermi_level_per_eV_per_atom": 1.02, "mean_states_per_eV_per_atom_in_ranges_from_the_fermi_level": {"−1.5 to 0 eV": 1.13, "−0.3 to 0 eV": 0.78, "0 to 0.3 eV": 1.24, "0 to 1.5 eV": 1.44}, "shares_at_the_fermi_level_percent": {"Hf 5d": 48, "Sc 3d": 40, "the rest": 12}, "states_at_the_fermi_level_per_eV_per_atom_of_its_element": {"Sc 3d": 0.8, "Hf 5d": 0.98}}, "ground_state": {"method": "r²SCAN", "program": "our DFT code", "energy_above_hull_meV_per_atom": 53, "magnetic_order": "antiferromagnetic"}, "notes_on_the_results": {"notes": ["Within 1.5 eV of the Fermi level the density of states, per eV and atom and averaged over about 0.1 eV, is highest (1.76) at +0.65 eV. Within 1.5 eV of the Fermi level it is lowest (0.74) at −0.20 eV.", "The remaining notes are on the crystal's structure and ground state.", "Another structure of this formula, one from the Materials Project in space group P-6m2, lies 14 meV per atom below the crystal."]}, "run_times": {"this_property": ["Our DFT code, r²SCAN single point with density of states (8 atoms, 13×13×13 k-mesh, 23×23×23 k-mesh for the density of states, spin-polarised): 5.7 min on 16 vCPUs (Intel Xeon)."]}}